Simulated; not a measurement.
{"formula": "MgWO4", "space_group": "P2/c", "property": "large polarons", "method": {"name": "r²SCAN, by Fröhlich's model and Feynman's solution of it, from the band masses, the Born charges and the vibrations at Γ", "program": "dft", "known_error": "In our tests on six simple semiconductors and halides, the electrons' coupling lay within 20% of the value that follows from measurements in five (listed by Devreese, arXiv:cond-mat/0004497) and was half of it in CuCl (whose measured phonon we took from memory), and holes, edges of d or f bands and compounds of Pb, Bi or Po weren't tested."}, "notes": ["Spin–orbit coupling is left out. Where an edge is made of the levels of W, other than s levels, it can change that carrier's mass severalfold, and the other values change with the mass.", "Masses are in electron masses, at the polar phonons' energy from each band edge, and α is the Fröhlich coupling. The model leaves out short-range forces, which can trap a carrier whatever its α.", "Here k is in the reciprocal vectors of the cell that is given.", "The remaining notes are on the crystal's structure and ground state.", "In a wide-gap oxide of Ti, V, Nb, Ta, Mo or W, the gap in r²SCAN is typically 0 to 15% below the measured edge of absorption, by our tests."], "caution": "The crystal's structure or ground state is in some doubt; see the notes after the results.", "structure": {"cell": {"a": 4.685, "b": 5.687, "c": 4.923, "beta": 90.5}, "sites": [["Mg", "2e", 0, 0.1712, 0.25], ["W", "2f", 0.5, 0.6827, 0.25], ["O", "4g", 0.243, 0.1229, 0.5995], ["O", "4g", 0.284, 0.3925, 0.0634]], "relaxed_in": "r²SCAN", "starting_structure": "a measured one from the Crystallography Open Database"}, "values": {"electron_frohlich_coupling": 3.69, "electron_polaron_binding_meV": 308, "electron_polaron_mass_m_e": 7.5, "hole_frohlich_coupling": null, "hole_polaron_binding_meV": null, "hole_polaron_mass_m_e": null, "mean_longitudinal_polar_phonon_meV": 79}, "ground_state": {"method": "r²SCAN", "program": "dft", "energy_above_hull_meV_per_atom": 0, "magnetic_order": "none"}, "notes_on_the_results": {"notes": ["ε∞ is 4.10 and ε₀ is 13.3, and 1/ε∞ − 1/ε₀, as a mean over directions, is 0.168. The longitudinal polar modes that screen most lie between 49 and 114 meV.", "Electrons, at the zone-boundary point k = (0, 0.5, 0): the conductivity mass is 3.0, and α uses ⟨√m⟩² = 2.7. Summed over the polar modes, α is 3.69, and with a mean phonon of 79 meV the length √(ħ/2mω) is 4.2 Å. The polaron is bound by 308 meV, and its mass is 7.5. By direction and band, the masses run from about 1.7 to 5.6 or more, so one mass stands for them only roughly. So heavy a carrier, with so short a length, may really be a small polaron, which this model doesn't describe.", "Holes, at the zone-boundary point k = (0.5, 0, 0): the conductivity mass is 3.6, and α uses ⟨√m⟩² = 4.1. Summed over the polar modes, α is 4.54, and with a mean phonon of 79 meV the length √(ħ/2mω) is 3.4 Å. The polaron is bound by 384 meV, and its mass is 13. With the band's anisotropy, the coupling adds to the polaron's mass, to first order, as α = 5.02 would in a round band. By direction and band, the masses run from about 2.2 to 12 or more, so one mass stands for them only roughly. So heavy a carrier, with so short a length, may really be a small polaron, which this model doesn't describe. The conductivity mass and the polaron's mass are unsure, since they depend on how the band is interpolated and averaged between the calculated directions. The band is no ellipsoid, and by a rough estimate its warping could change the polaron's mass by over a fifth. None of these numbers for the holes counts as a value, since in r²SCAN another valley at a point near k = (0.29, 0, −0.27), or a flat stretch of the band, lies within 0.05 eV of their edge, and the model leaves that out.", "Each band within 0.12 eV of an edge is calculated out to 0.4 Å⁻¹ from it, and interpolated smoothly between the calculated directions. The conductivity mass is from the carriers' mean squared speed in those bands, by Boltzmann's weights. Their kT is set to two fifths of the phonons' energy, so that a parabolic band's current would be carried at that energy.", "For the coupling and the range of masses, a band is taken as a parabola in each direction, which understates α and the polaron's mass where it flattens further out. Where it doesn't reach the phonons' energy, the parabola is fitted where it comes nearest to that, and is rough. In the coupling, a split-off band counts by its Boltzmann factor at 300 K, or is left out if it's over 0.04 eV away and flat in some direction. A polaron's mass is the conductivity mass times the factor that Feynman's whole solution gives for the ellipsoid that best fits its band.", "The remaining notes are on the crystal's structure and ground state.", "Only estimates put some other structures of this formula higher, so one may still be lower. They rest partly on a stored DFT result in the DFT code's r²SCAN, and partly on a structure that a learned potential relaxed, and DFT didn't."]}, "run_times": {"this_property": ["r²SCAN DFPT Γ-point phonons, permittivity and Born charges with their ground state (12 atoms, 72 k-points, 288-point k-mesh for the field's response in a reduced basis): 6.3 min on 16 vCPUs (Intel Xeon).", "r²SCAN single point with band energies, 6 runs (12 atoms, 72 k-points): from 8 s to 18 s (both of those: bands at 10 k-points) on 4 vCPUs, summing to 73 s.", "Together these used 1.8 vCPU-hours."]}}